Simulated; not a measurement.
{"formula": "Zr5Al3C", "space_group": "P6_3/mcm", "property": "lattice thermal conductivity", "of": {"temperature_K": 300}, "method": {"name": "the phonons' Boltzmann equation by relaxation times, with three-phonon and isotope scattering but none by electrons, and wave-like tunnelling between branches, on forces from r²SCAN", "program": "The DFT code and phono3py 4.13, with our own scripts for the force constants", "known_error": "In our tests near 300 K, some in PBEsol, crystals that were too anharmonic for this method or had imaginary modes came out at 0.3 to 4 times the measured value."}, "notes": ["The crystal is taken as perfectly ordered, and any mixing of its elements on one kind of site, as in a solid solution, would usually lower the conductivity, and greatly if their masses differ widely.", "In r²SCAN the crystal has no gap, or one of under 0.1 eV. Heat that electrons carry, which is most of a good metal's, is left out, and so is their scattering of phonons. In our test, InAs, InSb and black phosphorus, whose calculated gaps are under 0.1 eV, came within 13% of their measured conductivities. Cu, TiC and θ-TaN came within 15% of the lattice's part in published calculations that have that scattering, but W was 4 times as high. Al was about 2 to 3.5 times as high as published even without it. TiN, HfN, TaC and NbC, which were checked for their high values, were 4 to 9 times as high as published lattice parts.", "The supercells' electrons are smeared by 0.2 eV, which weakens any anomaly that comes from the Fermi surface."], "caution": "Some of these results are doubtful; see the notes after them.", "structure": {"cell": {"a": 8.317, "c": 5.628}, "sites": [["Zr", "4d", "1/3", "2/3", 0], ["Zr", "6g", 0.223, 0, 0.25], ["Al", "6g", 0.5992, 0, 0.25], ["C", "2b", 0, 0, 0]], "relaxed_in": "r²SCAN", "starting_structure": "a calculated one from the Materials Project"}, "values": {"conductivity_W_per_m_K": null}, "ground_state": {"method": "r²SCAN", "program": "dft", "energy_above_hull_meV_per_atom": 61, "magnetic_order": "none"}, "notes_on_the_results": {"notes": ["The conductivity isn't settled, since the fitted force constants give imaginary phonons, among them one of 18i cm⁻¹ at K (in the Brillouin zone of P6_3/mcm), with 72% of its kinetic energy on Zr and 27% on Al, so the crystal may be unstable at 0 K in this method, though the error from the fit or the k-points can be as large in a soft mode.", "With the imaginary modes simply left out, phono3py gives 2.2 W/(m K) at 300 K, as a mean over directions, with principal values from 1.7 to 3.3. That is by relaxation times and tunnelling, and without four-phonon scattering. It may be far off, and counts as no value. In our test in DFT, five real crystals with modes of up to 110i cm⁻¹ came out at 0.3 to 1.9 times their measured conductivities.", "Its harmonic spectrum, by frozen waves, leaves it unsettled whether any mode is imaginary. The lowest came out at 7i cm⁻¹ at L."]}, "run_times": {"this_property": ["Drawing of randomly displaced supercells: 1 s on 4 vCPUs (AMD EPYC).", "r²SCAN single point, 56 runs: from 16 s (54 atoms, 18 k-points) to 1.7 min (90 atoms, 36 k-points) on 16 vCPUs (AMD EPYC), summing to 39 min.", "phono3py, harmonic phonons, after a fit of force constants to given forces (18 atoms, 441 q-points): 24 s on 16 vCPUs (Intel Xeon).", "phono3py, phonon Boltzmann transport by relaxation times with three-phonon scattering, after a fit of force constants to given forces (18 atoms, 441 q-points): 81 s on 16 vCPUs (Intel Xeon).", "Together these used 11 vCPU-hours."]}}